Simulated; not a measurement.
{"material": "amorphous SiO₂/largely crystalline HfO₂ with an oxide layer of Tm, at 10.9×10¹⁴ cations/cm²", "family": "thinner and thicker dipole layers between amorphous silica and largely crystalline hafnia", "design": {"dopant": "Tm", "codopant": null, "share": 50, "cations": 12}, "added_cations_1e14_per_cm2": {"Tm": 10.88}, "method": "Learned potentials made this structure. NEP89 quenched the two films, and PET-MAD relaxed them, and then, with every mass set to 25 u, melted the middle of the stack at 5000 K, held it at 3200 K for 4.5 ps, cooled it to 1400 K in 9 ps and then to 100 K, and relaxed it. r²SCAN in our DFT code at 500 eV (PAW, Γ point, dipole correction) then relaxed it for up to 12 steps, towards 0.12 eV/Å. Atoms tagged 0 stayed where the potentials put them, and those tagged 2 moved as one body. The undoped stacks' and crystalline oxides' values were calculated beforehand in our DFT code, with the same PAW files. A threshold shift is the vacuum step of a blank, which is the same stack with a layer of HfO₂, less this stack's. The learned potential is poor for open 4f shells, so it melted Lu in place of Tm, and only the DFT relaxation tells the two apart. There Tm is trivalent, with its 4f electrons held in the core, so their levels are left out of the gap. The blank's layer has as many cations as this one. What HSE06 adds to the blank is taken from a blank with eight. No cell was tested for whether bonds still join the silica to the hafnia.", "check_against_measurements": "At this dose the method failed its check. With La, Al and Y, mean shifts from the blank were 0.37 V off, where predicting no shift gives 0.29, though the three came out in the measured order. From the stack with no layer, which wasn't the check's zero, they were 0.20 V off. The measured values were interpolated or scaled from other doses, and the other elements and quantities are unchecked at this one. No measured shift was compared for Tm.", "limits": "There is no silicon channel, gate metal or fixed charge, and the layer was put at the interface by hand. The potentials have no explicit long-range electrostatics. PET-MAD's energies favour large dipoles more than r²SCAN's do, so it probably exaggerates differences between layers. The slab's free faces can set its gap. The melt's height is fixed by an assumed volume for each oxide, which the added thickness mostly repeats.", "note": "This is one small glass. Its step scatters from glass to glass by 0.6 to 1.2 V, depending on the layer, so only the mean of many is a prediction. A state's shares are as our DFT code divides it among the atoms, and another division would give other shares.", "caution": "Some of these results are doubtful; see the notes after them.", "zero_of_the_shifts": "The blank only adds HfO₂ to HfO₂, which should shift nothing, yet its vacuum step lies 0.41 ± 0.05 V from that of the stack with no layer, for an unknown cause. So the zero of these shifts is unsure by about that much, and those from the blank were mostly more negative than the measured ones. This layer's mean shift is negative from the blank and positive from the stack with no layer, so the calculation doesn't show which way it moves a threshold.", "threshold_shift_of_all_cells_V": {"mean": -0.392, "standard_error": 0.08, "cells": 128, "mean_from_the_stack_with_no_layer": 0.018}, "r2SCAN": {"vacuum_step_hafnia_less_silica_eV": -0.922, "slab_gap_eV": 4.236, "highest_filled_state_shares": {"O": 0.95, "Si": 0.0, "Hf": 0.04, "Tm": 0.01}, "lowest_empty_state_shares": {"O": 0.42, "Si": 0.0, "Hf": 0.55, "Tm": 0.03}, "threshold_shift_V": -0.956, "largest_force_left_eV_per_angstrom": 0.046, "dopants": {"Tm": {"effective_coordination_number": 5.09, "oxygen_bond_angstrom": 2.198, "share_of_its_oxygens_on_Si": 0.47, "share_of_its_oxygens_on_Hf": 0.47}}, "Si_O_Si_bridges": 38, "oxygens_on_one_Si": 20, "O_O_bonds": 0}, "structure_from_the_learned_potentials": {"cell_angstrom": [10.5, 10.5, 31.0], "elements": "O O O O O O Si O O O O Si O Si O O O O O O Si Si O O O Si O O Si Si O O Si O O O Si Si O O O Si O Si O Si O O O O O Si Si Si O O Si Si O Si O Si O Si O O O Si O O O Si O O O Hf O O O Hf Hf Hf O O O Hf Hf O O O O O O O O O O O Hf O O Hf O Hf O Hf O O Hf Hf O O Hf O O Hf Hf Hf O O O O O Hf Hf Hf O O O O O O Hf O O O Hf Hf O O Hf Hf O O Tm O O O O Tm Tm Tm O O O O O O Tm Tm O Tm Tm O O Tm O O Tm O Tm O Tm O", "tags": "100011010110110101000100011010111101001101001011100110001101101100100010121122221211212212122221111112212112212121122112222121111212211211122212111111111111111111111111111111", "positions_angstrom": [[8.121, 2.811, 14.598], [0.661, 9.747, 8.456], [6.392, 0.08, 6.191], [7.056, 6.276, 8.081], [9.631, 10.256, 11.434], [6.64, 4.352, 9.969], [3.548, 4.322, 8.702], [3.103, 9.339, 13.451], [1.014, 5.761, 5.833], [1.884, 9.39, 10.928], [0.168, 5.863, 17.144], [2.032, 4.522, 6.132], [3.063, 7.235, 11.791], [5.887, 9.027, 10.036], [0.21, 8.219, 6.338], [8.804, 1.932, 9.745], [8.786, 9.761, 7.18], [3.545, 5.468, 9.817], [6.623, 9.384, 8.605], [3.448, 2.837, 9.35], [7.683, 5.137, 9.011], [3.706, 5.514, 16.055], [4.848, 4.446, 7.733], [6.923, 8.059, 6.255], [3.56, 4.6, 5.48], [10.258, 6.396, 9.844], [5.176, 5.672, 11.774], [0.083, 6.417, 8.244], [1.564, 10.328, 9.678], [8.781, 2.547, 8.205], [4.891, 7.716, 9.925], [5.009, 5.266, 15.184], [8.965, 9.955, 16.636], [9.2, 0.28, 15.215], [0.452, 0.403, 6.077], [9.828, 2.27, 12.106], [10.4, 6.648, 6.634], [6.131, 1.59, 6.758], [0.538, 5.382, 10.786], [6.397, 7.865, 13.737], [1.228, 3.154, 5.683], [8.378, 3.602, 16.016], [7.602, 1.926, 7.317], [0.953, 1.858, 6.644], [10.107, 7.888, 10.477], [5.069, 4.354, 6.126], [8.715, 5.79, 10.072], [7.413, 4.787, 12.517], [5.184, 10.294, 10.701], [2.431, 1.623, 7.253], [10.278, 2.245, 7.698], [2.296, 8.584, 12.285], [9.85, 1.26, 10.84], [3.51, 1.493, 8.445], [5.62, 2.829, 5.806], [5.017, 1.381, 7.912], [7.202, 8.799, 12.718], [6.155, 4.355, 11.546], [8.871, 6.285, 6.148], [4.173, 6.564, 10.823], [0.822, 1.19, 10.167], [7.275, 6.494, 6.489], [6.998, 8.535, 11.125], [9.972, 8.704, 11.879], [2.263, 4.556, 7.744], [8.531, 4.134, 8.073], [8.763, 8.318, 12.878], [10.399, 9.663, 7.01], [6.222, 5.468, 5.734], [3.064, 0.186, 9.255], [6.897, 10.393, 13.074], [7.186, 9.444, 7.07], [0.468, 1.362, 21.892], [4.006, 10.183, 25.508], [2.29, 7.477, 20.242], [5.918, 0.32, 21.216], [9.242, 2.536, 23.506], [7.502, 7.743, 25.462], [7.508, 10.186, 25.511], [5.753, 3.784, 25.09], [5.846, 4.869, 21.198], [7.505, 1.126, 23.985], [10.21, 4.466, 13.81], [5.684, 6.52, 19.876], [4.004, 2.49, 25.458], [5.21, 7.531, 18.172], [4.008, 6.37, 23.984], [9.255, 0.006, 23.697], [4.311, 1.686, 17.597], [4.003, 4.933, 25.516], [6.775, 7.044, 17.259], [2.248, 2.53, 23.505], [0.508, 4.93, 25.52], [9.25, 7.784, 23.505], [5.757, 0.007, 23.693], [3.001, 4.062, 16.465], [6.316, 1.258, 19.471], [0.237, 9.124, 21.428], [2.255, 1.954, 21.07], [7.271, 6.362, 21.866], [1.802, 2.3, 18.974], [5.758, 9.035, 25.083], [5.751, 2.534, 23.502], [2.27, 9.004, 21.483], [7.503, 4.935, 25.52], [9.325, 2.581, 21.434], [7.551, 3.758, 21.062], [0.498, 2.488, 25.461], [9.252, 3.785, 25.095], [5.77, 7.848, 21.396], [5.757, 5.254, 23.7], [4.119, 1.25, 21.804], [7.505, 6.373, 23.99], [4.223, 6.145, 21.911], [9.911, 0.042, 17.78], [2.259, 9.032, 25.083], [0.509, 6.367, 23.988], [5.555, 0.164, 17.896], [1.818, 5.152, 19.066], [2.264, 7.779, 23.498], [7.498, 2.492, 25.463], [4.012, 7.741, 25.456], [9.257, 5.258, 23.708], [9.369, 7.818, 21.36], [4.005, 1.121, 23.983], [1.132, 7.027, 18.565], [4.33, 9.181, 21.736], [9.962, 3.289, 16.394], [7.554, 1.209, 21.902], [0.514, 7.738, 25.455], [8.15, 5.221, 15.814], [2.257, 5.252, 23.698], [9.256, 9.037, 25.088], [2.299, 0.03, 20.201], [0.283, 6.453, 21.901], [0.506, 10.179, 25.514], [7.354, 3.123, 19.006], [8.688, 6.531, 17.463], [9.153, 2.268, 19.462], [2.253, 0.004, 23.694], [0.504, 1.12, 23.988], [2.254, 3.784, 25.09], [0.391, 3.78, 20.932], [5.758, 7.783, 23.498], [2.856, 8.839, 15.613], [3.354, 3.68, 20.824], [7.282, 10.386, 16.845], [5.564, 4.012, 19.378], [1.799, 8.54, 17.551], [10.221, 2.094, 14.278], [9.524, 4.42, 11.929], [5.092, 0.958, 12.381], [3.953, 6.107, 17.571], [9.719, 7.28, 19.298], [9.07, 8.338, 16.596], [7.299, 2.819, 16.971], [8.526, 4.746, 18.526], [2.205, 0.278, 16.145], [3.316, 1.973, 15.609], [6.713, 5.914, 14.263], [7.335, 9.05, 21.34], [0.996, 4.751, 15.361], [0.082, 3.78, 18.689], [5.479, 9.259, 19.401], [4.994, 1.292, 14.543], [7.074, 0.993, 14.937], [1.647, 2.762, 14.597], [5.559, 2.928, 11.934], [2.091, 5.386, 21.23], [4.594, 9.086, 16.899], [3.56, 3.681, 18.622], [0.759, 8.34, 12.834], [1.424, 0.173, 18.136], [2.557, 6.438, 15.367]]}, "structure_after_r2SCAN": {"cell_angstrom": [10.5, 10.5, 31.0], "elements": "O O O O O O Si O O O O Si O Si O O O O O O Si Si O O O Si O O Si Si O O Si O O O Si Si O O O Si O Si O Si O O O O O Si Si Si O O Si Si O Si O Si O Si O O O Si O O O Si O O O Hf O O O Hf Hf Hf O O O Hf Hf O O O O O O O O O O O Hf O O Hf O Hf O Hf O O Hf Hf O O Hf O O Hf Hf Hf O O O O O Hf Hf Hf O O O O O O Hf O O O Hf Hf O O Hf Hf O O Tm O O O O Tm Tm Tm O O O O O O Tm Tm O Tm Tm O O Tm O O Tm O Tm O Tm O", "tags": "100011010110110101000100011010111101001101001011100110001101101100100010121122221211212212122221111112212112212121122112222121111212211211122212111111111111111111111111111111", "positions_angstrom": [[8.405, 3.002, 14.386], [0.661, 9.747, 8.456], [6.392, 0.08, 6.191], [7.056, 6.276, 8.081], [9.7, 10.196, 11.342], [6.617, 4.315, 9.92], [3.548, 4.322, 8.702], [3.275, 9.655, 13.135], [1.014, 5.761, 5.833], [1.887, 9.246, 10.769], [0.325, 6.164, 16.865], [2.032, 4.522, 6.132], [3.185, 7.27, 11.828], [5.976, 8.942, 10.034], [0.21, 8.219, 6.338], [8.852, 1.952, 9.77], [8.786, 9.761, 7.18], [3.544, 5.468, 9.821], [6.623, 9.384, 8.605], [3.448, 2.837, 9.35], [7.683, 5.137, 9.011], [3.819, 5.856, 15.863], [4.848, 4.446, 7.733], [6.923, 8.059, 6.255], [3.56, 4.6, 5.48], [10.285, 6.322, 9.838], [5.163, 5.545, 11.809], [0.083, 6.417, 8.244], [1.572, 10.318, 9.644], [8.781, 2.547, 8.205], [5.06, 7.578, 9.96], [5.141, 5.43, 15.091], [9.114, 10.202, 16.454], [9.387, 0.465, 15.016], [0.452, 0.403, 6.077], [9.936, 2.19, 12.131], [10.4, 6.648, 6.634], [6.131, 1.59, 6.758], [0.558, 5.201, 10.635], [6.386, 7.939, 13.54], [1.228, 3.154, 5.683], [8.582, 3.835, 15.782], [7.602, 1.926, 7.317], [0.953, 1.858, 6.644], [10.209, 7.754, 10.595], [5.069, 4.354, 6.126], [8.709, 5.795, 10.07], [7.414, 4.664, 12.411], [5.176, 10.134, 10.706], [2.431, 1.623, 7.253], [10.278, 2.245, 7.698], [2.421, 8.662, 12.173], [9.908, 1.228, 10.839], [3.51, 1.493, 8.445], [5.62, 2.829, 5.806], [5.017, 1.381, 7.912], [7.315, 8.862, 12.626], [6.13, 4.227, 11.497], [8.871, 6.285, 6.148], [4.237, 6.503, 10.851], [0.886, 1.186, 10.177], [7.275, 6.494, 6.489], [7.204, 8.565, 11.032], [10.083, 8.692, 11.906], [2.263, 4.556, 7.744], [8.531, 4.134, 8.073], [8.86, 8.362, 12.92], [10.399, 9.663, 7.01], [6.222, 5.468, 5.734], [3.064, 0.186, 9.255], [6.985, 10.442, 12.951], [7.186, 9.444, 7.07], [0.496, 1.548, 21.636], [4.045, 10.362, 25.246], [2.337, 7.766, 20.014], [5.94, 0.596, 20.896], [9.282, 2.715, 23.244], [7.542, 7.922, 25.2], [7.548, 10.364, 25.248], [5.793, 3.963, 24.828], [5.863, 5.101, 20.93], [7.544, 1.304, 23.723], [10.294, 4.703, 13.604], [5.711, 6.843, 19.62], [4.043, 2.669, 25.195], [5.368, 7.887, 17.936], [4.048, 6.549, 23.722], [9.295, 0.185, 23.434], [4.335, 1.996, 17.402], [4.042, 5.112, 25.254], [6.93, 7.342, 17.058], [2.288, 2.709, 23.243], [0.548, 5.109, 25.258], [9.29, 7.963, 23.242], [5.797, 0.186, 23.431], [3.057, 4.442, 16.291], [6.385, 1.609, 19.196], [0.324, 9.354, 21.282], [2.266, 2.253, 20.842], [7.278, 6.525, 21.616], [1.888, 2.592, 18.733], [5.797, 9.214, 24.82], [5.791, 2.712, 23.24], [2.351, 9.288, 21.258], [7.543, 5.114, 25.258], [9.382, 2.778, 21.176], [7.585, 3.963, 20.817], [0.538, 2.667, 25.198], [9.292, 3.964, 24.832], [5.888, 8.092, 21.173], [5.796, 5.433, 23.438], [4.165, 1.483, 21.532], [7.545, 6.552, 23.728], [4.273, 6.375, 21.656], [10.057, 0.318, 17.584], [2.298, 9.211, 24.821], [0.549, 6.546, 23.726], [5.685, 0.526, 17.598], [1.926, 5.432, 18.835], [2.304, 7.958, 23.236], [7.537, 2.671, 25.201], [4.052, 7.92, 25.194], [9.296, 5.437, 23.446], [9.459, 8.074, 21.095], [4.044, 1.3, 23.72], [1.297, 7.324, 18.283], [4.423, 9.422, 21.439], [10.167, 3.546, 16.198], [7.614, 1.387, 21.626], [0.553, 7.917, 25.192], [8.304, 5.444, 15.597], [2.296, 5.431, 23.436], [9.296, 9.216, 24.826], [2.327, 0.31, 19.981], [0.328, 6.642, 21.648], [0.546, 10.358, 25.251], [7.461, 3.442, 18.754], [8.844, 6.798, 17.221], [9.245, 2.562, 19.203], [2.293, 0.183, 23.432], [0.544, 1.299, 23.725], [2.294, 3.963, 24.828], [0.558, 3.937, 20.726], [5.797, 7.962, 23.236], [2.991, 9.19, 15.406], [3.479, 3.941, 20.6], [7.455, 10.659, 16.628], [5.67, 4.352, 19.062], [1.955, 8.887, 17.296], [10.529, 2.229, 14.268], [9.52, 4.308, 11.821], [4.987, 0.777, 12.385], [4.012, 6.565, 17.325], [9.89, 7.554, 19.026], [9.238, 8.599, 16.382], [7.469, 3.075, 16.716], [8.673, 5.038, 18.31], [2.243, 0.671, 15.799], [3.501, 2.349, 15.396], [6.806, 5.991, 14.038], [7.51, 9.191, 21.043], [1.155, 5.12, 15.044], [0.204, 4.07, 18.455], [5.613, 9.652, 19.12], [5.158, 1.351, 14.529], [7.298, 1.216, 14.678], [1.884, 3.155, 14.322], [5.522, 2.801, 11.871], [2.172, 5.67, 20.989], [4.716, 9.442, 16.656], [3.649, 3.95, 18.409], [0.922, 8.476, 12.861], [1.579, 0.51, 17.886], [2.75, 6.793, 15.063]]}, "notes_on_the_results": {"known_limit": "Where our DFT code holds a lanthanide's 4f shell in the core, it uses pslibrary's PAW files with an added f projector. That projector was set by agreement with VASP, so a repeat in VASP isn't wholly independent. "}, "run_times": ["melt and quench of 2 cells with the learned potential PET-MAD, 64 runs (174 atoms): 3,238 to 5,021 s each on 4 vCPUs (AMD EPYC).", "r²SCAN relaxation in our DFT code, 128 runs (174 atoms): 156 to 1,093 s each on 16 vCPUs (AMD EPYC, Intel Xeon).", "HSE06 single point in our DFT code, 4 runs (174 atoms): 609 to 1,750 s each on 16 vCPUs (AMD EPYC, Intel Xeon)."]}